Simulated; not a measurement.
{"formula": "Ca3AgZn8", "space_group": "R3m", "property": "optical response and colour of a metal", "method": {"name": "r²SCAN", "program": "dft", "known_error": "In our tests on 21 metals, its reflectance near 633 nm missed the measured one by 4 percentage points in the median, but by 19 to 28 in copper, TiN and AuAl₂, and in an earlier test by 38 in VN."}, "notes": ["The spectrum is that of independent particles, without local fields or spin–orbit coupling. The free electrons' damping isn't calculated, but taken as 0.1 eV. The transitions between bands are smeared by 0.1 eV, and their lifetimes, which would smooth peaks and dips, are left out.", "A reflectance is a flat surface's at normal incidence, and the colour is that of its mirror reflection in daylight. They and ε are means over polarisations. The film is free-standing and has that mean ε, and the sunlight is AM1.5G. The sphere is far smaller than the wavelength, and a value for a range is a mean over photon energy.", "The lowest plasmon is taken as the first energy at which ε₁ rises through zero with an ε₂ under 2, or under 5 if that zero is sharp. The strongest peak of energy loss can lie far higher. Over 8 eV ε₁ often grazes zero, so the plasmon can be many eV wide, and another zero could have counted. Its energy hasn't been tested against measurement."], "structure": {"cell": {"a": 5.361, "c": 26.515}, "sites": [["Ca", "3a", 0, 0, 0], ["Ca", "3a", 0, 0, 0.1269], ["Ca", "3a", 0, 0, 0.5086], ["Ag", "3a", 0, 0, 0.6294], ["Zn", "3a", 0, 0, 0.3147], ["Zn", "3a", 0, 0, 0.8174], ["Zn", "9b", 0.1673, 0.8327, 0.3975], ["Zn", "9b", 0.1671, 0.8329, 0.9001]], "relaxed_in": "r²SCAN", "starting_structure": "a calculated one from the Alexandria database"}, "values": {"unscreened_plasma_energy_of_free_electrons_eV": 4.69, "polarisation_of_plasmon_and_onset": "none, as they are those of the mean ε", "lowest_plasmon_eV": 11.27, "interband_onset_eV": null, "reflectance_percent": {"450 nm": 70, "550 nm": 68, "633 nm": 71, "650 nm": 72}, "permittivity_at_633_nm": {"ε1": -14, "ε2": 17}, "interband_ε2": {"0.5 eV": 107, "0.75 eV": 59, "1 eV": 50, "1.25 eV": 42, "1.5 eV": 28, "2 eV": 16, "3 eV": 7.6, "5 eV": 4.5}, "plasmonic_quality_−ε1/ε2_at_633_nm": 0.85, "colour_CIELAB": {"L*": 86, "a*": 1, "b*": -1, "C*": 1}, "sunlight_absorbed_by_an_opaque_piece_percent": 26, "daylight_through_a_10_nm_film_percent": 24, "width_of_hyperbolic_range_eV": 0.0, "absorption_of_a_small_sphere_in_water_um2_per_um3": {"400 to 700 nm": 16, "700 to 1350 nm": 3.2}, "mean_interband_ε2_from_800_to_2500_nm": 53}, "ground_state": {"method": "r²SCAN", "program": "dft", "energy_above_hull_meV_per_atom": 59, "magnetic_order": "none"}, "notes_on_the_results": {"notes": ["With the transitions between bands, the lowest plasmon lies at 11.27 eV, where the mean ε₁ rises through zero and ε₂, with the free electrons' part, is 0.63.", "The mean ε₂ of the transitions between bands is already over 1 at 0.3 eV, the lowest energy that is looked at, so no onset is given. A clear window, in which it stays under 1 just above the plasmon, is looked for only where the plasmon lies under 5 eV.", "At 633 nm, depending on the polarisation, it reflects 70% across c and 72% along c, a contrast of 2 points.", "The absorption of a small sphere of it in water has no strong, clear peak between 0.5 and 5 eV, but rises to 113 μm² per μm³ by 5 eV. The sphere's plasmon needs ε₁ near −3.5 and a small ε₂."]}, "run_times": {"this_property": ["r²SCAN single point with independent-particle optics (12 atoms, 256 k-points, 156 bands, k·p interpolation between the k-points): 2.4 min on 4 vCPUs (AMD EPYC)."]}}